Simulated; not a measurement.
{"formula": "SrMnAgP", "space_group": "P4/nmm", "property": "electric field gradients and quadrupole couplings", "method": {"name": "r²SCAN", "program": "dft", "known_error": "In our tests on 74 crystals, none a known magnet or with a U, 83 quadrupole couplings lay typically 10% from the measured ones, but small ones can be far off, and in four salts with nearly degenerate d orbitals Fe's Mössbauer splittings were mostly 1.6 to 3 times too large."}, "notes": ["The gradients are for atoms at rest. Vzz is the tensor's principal value of largest size. A coupling is the size of eQVzz/h, for the isotope's tabulated quadrupole moment Q (Stone, IAEA, INDC(NDS)-0833, 2021).", "The gradients are those of the magnetic state, whose order, uneven filling of the orbitals or slight distortion can give a site a gradient or an asymmetry that the structure's symmetry forbids. Where it makes a site's atoms differ, the largest is given. An NQR line leaves out the hyperfine field of that order, which would split it.", "The remaining notes are on the crystal's structure and ground state.", "r²SCAN can give a metal moments that are too large, or that the real one lacks, and can choose the wrong order."], "caution": "Some of these results are doubtful; see the notes after them.", "structure": {"origin_choice": 2, "cell": {"a": 3.939, "c": 11.375}, "sites": [["Sr", "2c", 0.25, 0.25, 0.2609], ["Mn", "2a", 0.75, 0.25, 0], ["Ag", "2b", 0.75, 0.25, 0.5], ["P", "2c", 0.25, 0.25, 0.8747]], "relaxed_in": "r²SCAN", "starting_structure": "a calculated one from the Alexandria database"}, "values": {"sites": {"Sr": {"Vzz_1e21_V_per_m2": -4.62, "asymmetry": 0.0, "isotope": "87Sr", "quadrupole_coupling_size_MHz": 34.1, "highest_NQR_line_MHz": 5.68}, "Mn": {"Vzz_1e21_V_per_m2": 1.8, "asymmetry": 0.0, "Vzz_axis": "along c", "isotope": "55Mn", "quadrupole_coupling_size_MHz": 14.3, "highest_NQR_line_MHz": 4.3}, "Ag": {"Vzz_1e21_V_per_m2": 12.1, "asymmetry": 0.0}, "P": {"Vzz_1e21_V_per_m2": -0.61, "asymmetry": 0.0}}}, "ground_state": {"method": "r²SCAN", "program": "dft", "energy_above_hull_meV_per_atom": 67, "magnetic_order": "antiferromagnetic"}, "notes_on_the_results": {"notes": ["By Löwdin's projections, Mn's d orbitals hold 5.63 electrons, and dxy + dx²−y² − (dxz + dyz)/2 − dz² is +0.02, with z along the axis of Vzz. These counts move charge from anions to cations, so they compare only between sites with like neighbours, and to about 0.03 electron. A positive imbalance makes Vzz more positive, but uneven p orbitals, which aren't counted, often outweigh it.", "At Sr, Ag and P, a coarser mesh of k-points may change the gradient by up to a quarter, or by 0.04 × 10²¹ V/m² where it is small."]}, "run_times": {"this_property": ["r²SCAN single point with electric field gradients, 2 runs (8 atoms, spin-polarised): 41 s (1,024 k-points) and 71 s (2,250 k-points) on 16 vCPUs (AMD EPYC).", "r²SCAN single point (8 atoms, 648 k-points, spin-polarised): 38 s on 16 vCPUs (AMD EPYC).", "Together these used 40 vCPU-minutes."]}}